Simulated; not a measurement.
{"material": "amorphous Al₀.₈Lu₀.₂O₁.₅ on 4H-SiC", "family": "amorphous insulators on GaN and silicon carbide", "design": {"channel": "4H-SiC", "host": "Al", "guest": "Lu", "share": 0.2, "nitrogen": 0}, "what": "one cell of amorphous Al₀.₈Lu₀.₂O₁.₅", "formula": "Al37Lu9O69", "method": "Quenched from the melt with the learned potential PET-MAD, which also gave the vibrations, and relaxed with its cell in r²SCAN (our DFT code). The gap with vibrations is from one snapshot, so its difference from the gap at rest is noisy. A gap is at Γ. It passes over one filled level for every 20 anions, and up to as many empty ones that are spread over fewer than ten atoms. Our DFT code is version 0.2.0, and VASP is version 6.6.1, in our patched build r10. PET-MAD gives forces in two ways, as the gradient of its energy and by a quicker direct prediction, which needn't agree with it. This cell was quenched with the gradient, and the glasses in the method's own check against measurements with the direct forces. The optical permittivity is from r²SCAN in VASP.", "check_against_measurements": {"summary": "Barriers for holes were compared with 18 photoemission values from three groups, mostly of simple oxides on GaN. A change of insulator within one group's values was 0.63 eV off, against 1.03 eV for predicting no change, but among the metal oxides alone it was hardly better than predicting no change. Barriers for electrons failed the same check (1.6 eV off, no better than no change), and oxynitrides, the interface's own dipole and the other properties are unchecked.", "properties": {"barrier for holes": {"bar": "missed, with an error in a change of 0.63 eV, where 0.5 was allowed and predicting no change gives 1.03", "least_change_taken_as_resolved": "0.65 eV"}}, "failed": {"barrier for electrons": "an error in a change of 1.63 eV, against a bar of 0.50 and 1.60 for predicting no change"}}, "known_limit": "Against 12 measured cases on GaN and SiC, ten of this method's conduction edges were within about 0.8 eV, as often high as low. MgO's was about 3 eV too low, and that of an oxide of Al and Ti 1.5 eV too high. So a change in the barrier for electrons between insulators was no better than predicting none.", "caveats": ["By our own rule, a cell is partly crystallised if its cations' strongest Bragg peak is over half a perfect crystal's. Glassy ones have 0.15 to 0.4 of it, and some lie between.", "The hybrid's gaps of these glasses can miss those of real films by about 2 eV either way. Silica's is 9.9 eV against a measured 8.9 (Afanas'ev and Stesmans, 2000), and MgO's barriers on GaN are 2.3 eV for holes and 0.1 for electrons, against a measured 1.2 and 2.8 (Supardan and colleagues, 2019)."], "quench_ps": 14.4, "partly_crystallised": false, "density_g_cm3": 4.704, "optical_permittivity_zz": 2.988, "gap_ev": {"r2scan": 4.657, "hse06": 5.745, "dielectric_dependent_pbe0": 7.338, "dielectric_dependent_pbe0_with_vibrations": 7.097}, "cations": {"Al": {"anions_around": 4.595, "median_bond_angstrom": 1.807}, "Lu": {"anions_around": 7.333, "median_bond_angstrom": 2.31}}, "largest_force_left_ev_angstrom": 0.03, "structure_from_learned_potential": {"lattice_angstrom": [[10.945, 0.0, 0.0], [0.0, 10.945, 0.0], [0.0, 0.0, 10.945]], "sites_fractional": [["O", 0.3944, 0.0543, 0.4147], ["O", 0.3155, 0.634, 0.8905], ["O", 0.0791, 0.5199, 0.0096], ["O", 0.2303, 0.3398, 0.8008], ["Al", 0.1683, 0.8022, 0.5616], ["Al", 0.7145, 0.9695, 0.6871], ["Al", 0.5834, 0.5393, 0.3422], ["Al", 0.3393, 0.5984, 0.5376], ["O", 0.1768, 0.4651, 0.329], ["Lu", 0.6942, 0.3929, 0.8554], ["O", 0.9874, 0.0157, 0.4735], ["Al", 0.6025, 0.9262, 0.9722], ["Lu", 0.1735, 0.356, 0.6074], ["O", 0.6906, 0.4205, 0.366], ["Al", 0.224, 0.7651, 0.9282], ["Al", 0.7195, 0.9936, 0.2222], ["Al", 0.4737, 0.6189, 0.8241], ["O", 0.5432, 0.2074, 0.4605], ["O", 0.8458, 0.4676, 0.9548], ["Al", 0.6594, 0.5642, 0.6132], ["O", 0.851, 0.0418, 0.3038], ["Al", 0.1437, 0.8995, 0.1945], ["O", 0.9995, 0.262, 0.3034], ["Al", 0.1273, 0.0814, 0.528], ["O", 0.6817, 0.0347, 0.0747], ["O", 0.0182, 0.5271, 0.7664], ["Al", 0.3359, 0.4783, 0.2785], ["Lu", 0.4789, 0.6911, 0.1282], ["O", 0.2943, 0.5758, 0.1508], ["O", 0.8236, 0.5706, 0.5981], ["O", 0.2214, 0.1119, 0.95], ["O", 0.4835, 0.881, 0.525], ["O", 0.6417, 0.3192, 0.0445], ["Al", 0.6621, 0.308, 0.4756], ["O", 0.439, 0.5492, 0.6711], ["O", 0.4966, 0.4827, 0.2107], ["O", 0.1147, 0.1618, 0.6686], ["O", 0.4165, 0.5297, 0.4111], ["O", 0.6128, 0.6319, 0.4783], ["Al", 0.8442, 0.089, 0.512], ["Al", 0.5481, 0.0417, 0.4867], ["Al", 0.518, 0.4111, 0.0695], ["O", 0.0648, 0.0411, 0.1485], ["Lu", 0.8906, 0.4067, 0.3777], ["O", 0.3467, 0.1049, 0.7354], ["O", 0.22, 0.949, 0.5326], ["O", 0.6469, 0.5876, 0.774], ["O", 0.6546, 0.6502, 0.2332], ["Al", 0.6934, 0.7522, 0.8175], ["O", 0.1584, 0.2876, 0.1361], ["Al", 0.9491, 0.8077, 0.9277], ["Al", 0.361, 0.0115, 0.9864], ["Lu", 0.6411, 0.8065, 0.4083], ["O", 0.1927, 0.2067, 0.4398], ["O", 0.5851, 0.9992, 0.3042], ["O", 0.465, 0.891, 0.0729], ["O", 0.711, 0.9918, 0.5052], ["O", 0.7412, 0.192, 0.874], ["Al", 0.953, 0.134, 0.2237], ["Al", 0.9208, 0.4568, 0.6609], ["O", 0.7842, 0.8472, 0.2319], ["Al", 0.7649, 0.7211, 0.1307], ["O", 0.3758, 0.0886, 0.1329], ["Al", 0.0629, 0.0789, 0.983], ["O", 0.3387, 0.2972, 0.2864], ["O", 0.9139, 0.7081, 0.059], ["O", 0.9415, 0.4984, 0.2183], ["O", 0.8547, 0.7097, 0.8379], ["Al", 0.2163, 0.1782, 0.7976], ["O", 0.6223, 0.4054, 0.6003], ["O", 0.5142, 0.3031, 0.7841], ["O", 0.2058, 0.5489, 0.614], ["Al", 0.3483, 0.8814, 0.42], ["Al", 0.4361, 0.9611, 0.2251], ["O", 0.9841, 0.9564, 0.9274], ["O", 0.7344, 0.802, 0.6558], ["Al", 0.7239, 0.1832, 0.0296], ["O", 0.9996, 0.2053, 0.9037], ["O", 0.3615, 0.3237, 0.5572], ["O", 0.0438, 0.8155, 0.2873], ["O", 0.8452, 0.3385, 0.7307], ["Al", 0.8671, 0.7299, 0.5929], ["Al", 0.1229, 0.6464, 0.7199], ["Lu", 0.093, 0.6229, 0.1874], ["Al", 0.9155, 0.8861, 0.3501], ["Al", 0.4976, 0.1445, 0.7791], ["Al", 0.1564, 0.3065, 0.3059], ["O", 0.5143, 0.5326, 0.963], ["O", 0.8041, 0.2382, 0.4727], ["O", 0.2435, 0.7668, 0.6999], ["Lu", 0.3936, 0.903, 0.7163], ["Al", 0.3729, 0.2152, 0.4315], ["O", 0.0286, 0.7387, 0.6105], ["O", 0.4632, 0.8032, 0.2977], ["Al", 0.3103, 0.2319, 0.1328], ["O", 0.1735, 0.7909, 0.0804], ["O", 0.5682, 0.0503, 0.6682], ["O", 0.5182, 0.775, 0.8084], ["O", 0.5006, 0.0479, 0.9082], ["O", 0.7051, 0.9201, 0.8446], ["Al", 0.469, 0.3866, 0.6553], ["Lu", 0.2574, 0.4597, 0.9584], ["O", 0.6596, 0.7655, 0.0133], ["O", 0.0003, 0.4065, 0.5348], ["O", 0.0791, 0.7207, 0.8683], ["Al", 0.8798, 0.1905, 0.791], ["O", 0.8579, 0.2026, 0.1157], ["O", 0.2994, 0.8979, 0.8924], ["Al", 0.9514, 0.5828, 0.9123], ["Lu", 0.9662, 0.3676, 0.0731], ["O", 0.3839, 0.3321, 0.037], ["O", 0.8438, 0.0764, 0.678], ["O", 0.2766, 0.9242, 0.2741], ["O", 0.2787, 0.7339, 0.4644], ["O", 0.845, 0.7816, 0.4451]]}, "structure_after_r2scan": {"lattice_angstrom": [[10.814, 0.193, -0.062], [0.193, 10.865, -0.126], [-0.062, -0.126, 11.053]], "sites_fractional": [["O", 0.3804, 0.0653, 0.4506], ["O", 0.3292, 0.6368, 0.8993], ["O", 0.0779, 0.5163, 0.0149], ["O", 0.2209, 0.3411, 0.8089], ["Al", 0.1625, 0.8025, 0.5657], ["Al", 0.7104, 0.9708, 0.6881], ["Al", 0.5847, 0.538, 0.3315], ["Al", 0.34, 0.5987, 0.5319], ["O", 0.1747, 0.4755, 0.3218], ["Lu", 0.7, 0.3891, 0.8583], ["O", 0.9833, 0.0232, 0.4583], ["Al", 0.6011, 0.9237, 0.9685], ["Lu", 0.1761, 0.3579, 0.6167], ["O", 0.6908, 0.4144, 0.3588], ["Al", 0.2295, 0.7678, 0.9371], ["Al", 0.7074, 0.9901, 0.2193], ["Al", 0.482, 0.6157, 0.8228], ["O", 0.5436, 0.208, 0.4503], ["O", 0.8461, 0.4725, 0.9573], ["Al", 0.6537, 0.5648, 0.6083], ["O", 0.8395, 0.0464, 0.2922], ["Al", 0.1525, 0.9018, 0.2049], ["O", 0.9864, 0.2798, 0.2947], ["Al", 0.1182, 0.093, 0.5235], ["O", 0.6842, 0.0324, 0.0711], ["O", 0.0199, 0.5304, 0.7669], ["Al", 0.3377, 0.4731, 0.272], ["Lu", 0.4867, 0.6767, 0.1116], ["O", 0.2959, 0.568, 0.1441], ["O", 0.8219, 0.5708, 0.5896], ["O", 0.2215, 0.1235, 0.9755], ["O", 0.4818, 0.88, 0.5217], ["O", 0.6596, 0.3062, 0.0464], ["Al", 0.6635, 0.3056, 0.4669], ["O", 0.448, 0.5534, 0.6649], ["O", 0.4983, 0.4718, 0.2046], ["O", 0.0947, 0.1729, 0.6623], ["O", 0.4167, 0.5268, 0.4053], ["O", 0.6157, 0.6297, 0.4692], ["Al", 0.8381, 0.0876, 0.5112], ["Al", 0.5398, 0.0464, 0.498], ["Al", 0.5242, 0.3924, 0.0671], ["O", 0.0787, 0.0467, 0.1706], ["Lu", 0.8871, 0.428, 0.3872], ["O", 0.3233, 0.107, 0.7487], ["O", 0.2052, 0.9525, 0.541], ["O", 0.6537, 0.5862, 0.7707], ["O", 0.666, 0.6284, 0.2159], ["Al", 0.6975, 0.752, 0.8171], ["O", 0.1491, 0.2949, 0.1364], ["Al", 0.9512, 0.8103, 0.9357], ["Al", 0.3578, 0.011, 0.9908], ["Lu", 0.6362, 0.8071, 0.4039], ["O", 0.1825, 0.2167, 0.4374], ["O", 0.5718, 0.9929, 0.3009], ["O", 0.4651, 0.883, 0.0624], ["O", 0.7035, 0.995, 0.5051], ["O", 0.7632, 0.1898, 0.8674], ["Al", 0.9537, 0.1357, 0.2333], ["Al", 0.9213, 0.46, 0.6618], ["O", 0.7783, 0.8419, 0.2319], ["Al", 0.7705, 0.7117, 0.1283], ["O", 0.3727, 0.0767, 0.142], ["Al", 0.0502, 0.0912, 0.0061], ["O", 0.3316, 0.295, 0.2827], ["O", 0.9222, 0.7079, 0.0605], ["O", 0.9348, 0.5204, 0.2291], ["O", 0.8597, 0.713, 0.8414], ["Al", 0.1839, 0.1817, 0.8129], ["O", 0.6258, 0.4037, 0.5931], ["O", 0.5135, 0.3032, 0.7797], ["O", 0.2104, 0.5528, 0.6153], ["Al", 0.3359, 0.9014, 0.4407], ["Al", 0.4369, 0.9379, 0.2184], ["O", 0.9822, 0.9583, 0.957], ["O", 0.732, 0.8021, 0.6549], ["Al", 0.7461, 0.1685, 0.0182], ["O", 0.0242, 0.1876, 0.8778], ["O", 0.362, 0.3288, 0.5565], ["O", 0.0478, 0.8176, 0.2873], ["O", 0.8515, 0.3409, 0.7289], ["Al", 0.8641, 0.7308, 0.5867], ["Al", 0.1231, 0.6501, 0.7233], ["Lu", 0.098, 0.6284, 0.1908], ["Al", 0.9113, 0.8869, 0.343], ["Al", 0.4768, 0.1478, 0.7829], ["Al", 0.1519, 0.3148, 0.3041], ["O", 0.5255, 0.5115, 0.9546], ["O", 0.81, 0.2399, 0.4761], ["O", 0.2405, 0.7701, 0.7027], ["Lu", 0.3845, 0.9043, 0.7238], ["Al", 0.3698, 0.2234, 0.4284], ["O", 0.0245, 0.7399, 0.6147], ["O", 0.4808, 0.7809, 0.2745], ["Al", 0.2961, 0.2188, 0.1187], ["O", 0.188, 0.7938, 0.0897], ["O", 0.5577, 0.054, 0.6718], ["O", 0.5188, 0.7747, 0.8107], ["O", 0.4933, 0.0483, 0.9081], ["O", 0.7035, 0.922, 0.8431], ["Al", 0.4757, 0.3864, 0.6504], ["Lu", 0.2618, 0.4606, 0.9626], ["O", 0.6665, 0.7608, 0.0068], ["O", 0.0057, 0.4131, 0.537], ["O", 0.086, 0.721, 0.8756], ["Al", 0.896, 0.1882, 0.7732], ["O", 0.8977, 0.1817, 0.0874], ["O", 0.2892, 0.9036, 0.8939], ["Al", 0.9543, 0.583, 0.9148], ["Lu", 0.9596, 0.383, 0.0927], ["O", 0.3856, 0.3192, 0.0374], ["O", 0.845, 0.0673, 0.6726], ["O", 0.2869, 0.9211, 0.289], ["O", 0.2796, 0.7407, 0.4689], ["O", 0.8462, 0.7876, 0.4431]]}, "run_times": ["r²SCAN and HSE06 on the channel's crystal in our DFT code (8 atoms): 8 s on 16 vCPUs (Intel Xeon).", "melt and quench of the insulator on the channel with PET-MAD, 10 runs (290 atoms): 1,516 to 2,910 s each on 16 vCPUs (AMD EPYC).", "r²SCAN relaxation of the stack in our DFT code, 10 runs (386 atoms): 184 to 541 s each on 16 vCPUs (Intel Xeon).", "melt, quench and vibrations of the glass with PET-MAD, on its energy's gradient, 6 runs (115 atoms): 3,887 to 4,027 s each on 4 vCPUs (AMD EPYC).", "r²SCAN relaxation of the glass in our DFT code, 6 runs (115 atoms): 118 to 233 s each on 16 vCPUs (AMD EPYC, Intel Xeon).", "levels of the glass in our DFT code, once with HSE06 and twice with dielectric-dependent PBE0, 6 runs (115 atoms): 235 to 729 s each on 16 vCPUs (AMD EPYC, Intel Xeon)."]}